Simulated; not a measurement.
{"formula": "La2ScAl2", "space_group": "P4/mbm", "property": "plasma frequency and Fermi velocity", "method": {"name": "r²SCAN", "program": "The DFT code and BoltzTraP2 26.3.1", "known_error": "In our tests on 28 metals, its plasma frequencies missed the measured ones by 13% in the median and were mostly too high, most of all in the magnets Fe and FeSn, at 1.7 and 2.6 times the measured."}, "notes": ["BoltzTraP2 interpolated the bands from 195 irreducible k-points. The sums over the Fermi surface are at 300 K, without spin–orbit coupling. The plasma frequency is Drude's, unscreened. All electrons are taken to have one mean free path λ, which isn't calculated. Correlations that make electrons heavier are left out."], "structure": {"cell": {"a": 7.792, "c": 4.726}, "sites": [["La", "4g", 0.1747, 0.6747, 0], ["Sc", "2b", 0, 0, 0.5], ["Al", "4h", 0.3783, 0.8783, 0.5]], "relaxed_in": "r²SCAN", "starting_structure": "a calculated one from the Alexandria database"}, "values": {"plasma_frequency_eV": 2.52, "rms_fermi_velocity_1e5_m_per_s": 2.51, "resistivity_times_mean_free_path_1e-16_ohm_m2": 21.0, "lowest_plasma_frequency_eV": 2.39, "highest_plasma_frequency_eV": 2.76, "resistivity_times_mean_free_path_along_best_axis_1e-16_ohm_m2": 17.7, "resistivity_times_mean_free_path_along_worst_axis_1e-16_ohm_m2": 23.2}, "ground_state": {"method": "r²SCAN", "program": "dft", "energy_above_hull_meV_per_atom": 100, "magnetic_order": "none"}, "notes_on_the_results": {"notes": ["The plasma frequency is 2.39 eV in the ab plane and 2.76 along c, with a root mean square of 2.52. On their own k-mesh, these sums have 1.11 states per eV and atom at the Fermi level.", "The resistivity times λ is 23.2 × 10⁻¹⁶ Ω m² in the ab plane and 17.7 along c, with a harmonic mean of 21.0."]}, "run_times": {"this_property": ["r²SCAN single point with band energies (10 atoms, 160 k-points, bands at 36 k-points): 21 s on 4 vCPUs (AMD EPYC).", "r²SCAN single point with band energies, 4 runs (10 atoms, 160 k-points): from 7 s (bands at 84 k-points) to 15 s (bands at 320 k-points) on 16 vCPUs (AMD EPYC), summing to 46 s.", "BoltzTraP2, band interpolation and Boltzmann transport, 3 runs (10 atoms): from 3 s (8 bands, 36 irreducible k-points) to 3 s (10 bands, 195 irreducible k-points) on 4 vCPUs (AMD EPYC), summing to 9 s.", "Together these used 14 vCPU-minutes."]}}